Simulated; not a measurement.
{"formula": "Ag8Zn2Ga", "space_group": "C2/m", "property": "optical response and colour of a metal", "method": {"name": "r²SCAN", "program": "dft", "known_error": "In our tests on 21 metals, its reflectance near 633 nm missed the measured one by 4 percentage points in the median, but by 19 to 28 in copper, TiN and AuAl₂, and in an earlier test by 38 in VN."}, "notes": ["The spectrum is that of independent particles, without local fields or spin–orbit coupling. The free electrons' damping isn't calculated, but taken as 0.1 eV. The transitions between bands are smeared by 0.1 eV, and their lifetimes, which would smooth peaks and dips, are left out.", "A reflectance is a flat surface's at normal incidence, and the colour is that of its mirror reflection in daylight. They and ε are means over polarisations. The film is free-standing and has that mean ε, and the sunlight is AM1.5G. The sphere is far smaller than the wavelength, and a value for a range is a mean over photon energy.", "r²SCAN puts the filled d bands of Ag too high, so any transitions from them begin too low, in a true metal by some tenths of an eV.", "The lowest plasmon is taken as the first energy at which ε₁ rises through zero with an ε₂ under 2, or under 5 if that zero is sharp."], "structure": {"cell": {"a": 14.319, "b": 4.133, "c": 6.453, "beta": 107.52}, "sites": [["Ag", "4i", 0.097, 0, 0.4556], ["Ag", "4i", 0.18, 0, 0.9212], ["Ag", "4i", 0.3563, 0, 0.8005], ["Ag", "4i", 0.4542, 0, 0.2704], ["Zn", "4i", 0.2778, 0, 0.3585], ["Ga", "2a", 0, 0, 0]], "relaxed_in": "r²SCAN", "starting_structure": "a calculated one from the Alexandria database"}, "values": {"unscreened_plasma_energy_of_free_electrons_eV": 7.56, "least_unscreened_plasma_energy_over_polarisations_eV": 7.09, "polarisation_of_plasmon_and_onset": "in the direction in which the crystal conducts best", "lowest_plasmon_eV": null, "interband_onset_eV": null, "reflectance_percent": {"450 nm": 69, "550 nm": 77, "633 nm": 85, "650 nm": 86}, "permittivity_at_633_nm": {"ε1": -18, "ε2": 6.8}, "interband_ε2": {"0.5 eV": 100, "0.75 eV": 53, "1 eV": 28, "1.25 eV": 14, "1.5 eV": 8.3, "2 eV": 6.0, "3 eV": 5.4, "5 eV": 3.5}, "plasmonic_quality_−ε1/ε2_at_633_nm": 2.6, "colour_CIELAB": {"L*": 91, "a*": 2, "b*": 7, "C*": 7}, "sunlight_absorbed_by_an_opaque_piece_percent": 16, "daylight_through_a_10_nm_film_percent": 38, "width_of_hyperbolic_range_eV": 0.0, "absorption_of_a_small_sphere_in_water_um2_per_um3": {"400 to 700 nm": 22, "700 to 1350 nm": 1.2}, "mean_interband_ε2_from_800_to_2500_nm": 35}, "ground_state": {"method": "r²SCAN", "program": "dft", "energy_above_hull_meV_per_atom": 22, "magnetic_order": "none"}, "notes_on_the_results": {"notes": ["The free electrons' plasma energy is 7.56 eV (8.1 at 28° from a, 7.5 along b and 7.1 at 11° from c). The plasmon is given for light polarised in the direction in which the crystal conducts best. That polarisation's ε₁ first rises through zero at 7.47 eV, but with an ε₂ of 2.2 that is too damped to count as a plasmon. With such a loss a zero counts only if its width is under a fifth of its energy, and this one's width is 6.57 eV. That polarisation has no plasmon up to 21 eV.", "For light polarised in the direction in which the crystal conducts best, the ε₂ of the transitions between bands is already over 1 at 0.3 eV, the lowest energy that is looked at, so no onset is given.", "The absorption of a small sphere of it in water has no strong, clear peak between 0.5 and 5 eV, but rises to 120 μm² per μm³ by 5 eV. The sphere's plasmon needs ε₁ near −3.5 and a small ε₂.", "From 7.42 eV to 7.58 eV, ε₁ is negative for one polarisation and positive for another. But to count as hyperbolic it has to be larger in size than ε₂ in both, and no such range is 0.05 eV wide. Within that stretch it comes nearest at 7.49 eV, where ε is −0.06 + 2.3i at 26° from a and 0.05 + 2.2i at 43° from c."]}, "run_times": {"this_property": ["r²SCAN single point with independent-particle optics (11 atoms, 384 k-points, 55 empty bands, k·p interpolation between the k-points): 42 min on 4 vCPUs (AMD EPYC)."]}}